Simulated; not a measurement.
{"formula": "Hf2Se3", "space_group": "C2/c", "property": "orbital make-up of the electronic states", "method": {"name": "r²SCAN, with Löwdin's projections of the states", "program": "our DFT code", "known_error": "In our tests on 61 crystals, our DFT code and VASP agreed within 0.05 eV on a centre and 1 point on a share nine times in ten, but another choice of orbitals often changes a share by 10 to 60% of itself, and typically moves a centre by 0.1 eV, or by 0.3 for an early metal's d and 0.7 for a metal's p."}, "notes": ["Our DFT code projects the states on free atoms' orbitals, made orthogonal by Löwdin's method, and our own script averages over energy, so counts and shares are approximate.", "A shell's centre is the mean energy of the middle 80% of its filled states, over all its element's atoms, and its marks are the means around their 10% and 90% points. Its count includes its share of the bonds, so a formally empty shell has one too.", "Energies are from the Fermi level, and states are counted down to −17 eV. A shell may have gaps between its marks, so its centre is a mean and needn't be a level. Weight in a distant band can pull a mark far out, and the centre too.", "Densities of states are of both spins, and are converged to about 5%, except beside narrow peaks and in dips. Those at the Fermi level are averaged over about 0.1 eV, so beside a steep edge they take in its tail.", "The rest of the states lies in shells that aren't named, such as most elements' outer s, or in no orbital, as between the atoms. Most metals' empty p shells aren't projected on, so their neighbours' counts and shares take in part of that weight.", "These states are calculated without spin–orbit coupling, which would split Hf 5d and Se 4p."], "structure": {"cell": {"a": 6.529, "b": 11.262, "c": 6.457, "beta": 109.58}, "sites": [["Hf", "4e", 0, 0.2469, 0.25], ["Hf", "4e", 0, 0.9192, 0.25], ["Se", "4c", 0.25, 0.25, 0], ["Se", "8f", 0.236, 0.4208, 0.5023]], "relaxed_in": "r²SCAN", "starting_structure": "a calculated one from the Alexandria database"}, "values": {"filled_shells": {"Hf 5d": {"electrons_per_atom": 3.0, "centre_eV": null, "lower_mark_eV": null, "upper_mark_eV": -0.4}, "Se 4p": {"electrons_per_atom": 4.5, "centre_eV": -4.6, "lower_mark_eV": -6.5, "upper_mark_eV": -2.7}}, "states_at_the_fermi_level_per_eV_per_atom": 0.41, "mean_states_per_eV_per_atom_in_ranges_from_the_fermi_level": {"−1.5 to 0 eV": 0.26, "−0.3 to 0 eV": 0.43, "0 to 0.3 eV": 0.4, "0 to 1.5 eV": 0.57}, "shares_at_the_fermi_level_percent": {"Hf 5d": 77, "Se 4p": 17, "the rest": 5}, "states_at_the_fermi_level_per_eV_per_atom_of_its_element": {"Hf 5d": 0.79, "Se 4p": 0.12}}, "ground_state": {"method": "r²SCAN", "program": "our DFT code", "energy_above_hull_meV_per_atom": 84, "magnetic_order": "none"}, "notes_on_the_results": {"notes": ["Part of Hf 5d lies far down, among the s bands, which pull its lower mark down to −10.9 eV, and can pull its centre too, which comes out at −4.01 eV, so neither is given as a value.", "Within 1.5 eV of the Fermi level the density of states, per eV and atom and averaged over about 0.1 eV, is highest (0.99) at the upper end of that range. Within 1.5 eV of the Fermi level it is lowest (0.061) at the lower end of that range.", "The remaining notes are on the crystal's structure and ground state.", "Another structure of this formula, one from the Materials Project in space group Cc, lies 66 meV per atom below the crystal."]}, "run_times": {"this_property": ["Our DFT code, r²SCAN single point with density of states (10 atoms, 294 k-points, 1,584-point k-mesh for the density of states): 1.8 min on 16 vCPUs (Intel Xeon)."]}}